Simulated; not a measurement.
{"formula": "Li4TiIrO6", "space_group": "C2", "property": "Bader charges", "method": {"name": "r²SCAN, with Bader's analysis of the density", "program": "our DFT code", "known_error": "In our tests on over 100 crystals, our DFT code's and VASP's mean charges of an element differed by 0.01 e in the median, and by about 0.3 e at most, in perchlorates, where our DFT code's match a calculation with all the electrons."}, "notes": ["A Bader charge is not an oxidation state: in a salt it's usually smaller, and in an alloy it also counts how the atoms share the space.", "Our own script averages the atoms' charges, and gives any maximum of the density on a bond between two like atoms of a non-metal or metalloid to those atoms.", "The values leave out spin–orbit coupling.", "The remaining notes are on the crystal's structure and ground state.", "The magnetic orders were compared without spin–orbit coupling, which is strong on Ir, and can change which is lowest.", "r²SCAN can choose the wrong magnetic order, or give one to a crystal that really has none."], "caution": "The crystal's structure or ground state is in some doubt; see the notes after the results.", "structure": {"cell": {"a": 5.036, "b": 8.716, "c": 5.118, "beta": 109.04}, "sites": [["Li", "2a", 0, 0, 0], ["Li", "2a", 0, 0.3186, 0], ["Li", "2a", 0, 0.6568, 0], ["Li", "2b", 0, 0.1593, 0.5], ["Ti", "2b", 0, 0.8232, 0.5], ["Ir", "2b", 0, 0.4933, 0.5], ["O", "4c", 0.2347, 0.6627, 0.7395], ["O", "4c", 0.243, 0.8292, 0.2682], ["O", "4c", 0.2479, 0.9845, 0.7317]], "relaxed_in": "r²SCAN", "starting_structure": "a calculated one from the Open Quantum Materials Database"}, "values": {"mean_charges_e": {"Li": 0.9, "Ti": 2.28, "Ir": 1.66, "O": -1.26}, "mean_basin_volumes_Å3": {"Li": 2.9, "Ti": 6.8, "Ir": 12.0, "O": 12.7}}, "ground_state": {"method": "r²SCAN", "program": "our DFT code", "energy_above_hull_meV_per_atom": 27, "magnetic_order": "ferromagnetic", "kind_of_order_is_decided_in_this_method": false}, "notes_on_the_results": {"notes": ["The remaining notes are on the crystal's structure and ground state.", "The magnetic order is undecided, since an order that lay near or below parallel spins in rougher runs has no final run on this structure.", "A distortion to a lower symmetry strains the crystal by up to 0.4% and shifts atoms by up to 0.06 Å, which is averaged out in the structure that is given.", "Without a U, the gap in r²SCAN of a compound with moments on an open d shell can be several times too narrow."]}, "run_times": {"this_property": ["Our DFT code, r²SCAN single point with Bader charges (24 atoms, 420 k-points, spin-polarised): 3.1 min on 16 vCPUs (Intel Xeon)."]}}